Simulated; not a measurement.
{"formula": "BaZn2As2", "space_group": "Pnma", "property": "an insulator's quasiparticle gap, as photoemission measures it", "method": {"name": "G₀W₀, starting from the crystal as relaxed in r²SCAN", "program": "dft", "settings": {"start": "HSE06"}, "as_run": ["G₀W₀ from HSE06, by the DFT code, on the structure that r²SCAN relaxed in the DFT code, with the screening's full dependence on frequency and without spin–orbit coupling or phonons."], "by_quantity": ["band gap, least direct gap: G₀W₀ from HSE06"], "in_general": "One step of many-body perturbation theory corrects a starting functional's band edges for screened exchange and correlation. Excitons, phonons and spin–orbit coupling, which usually lower absorption edges, are left out. Started from r²SCAN it averaged 0.1 eV above 24 simple solids' measured gaps, and started from HSE06 0.3, scattering by 0.2. From r²SCAN, shallow filled d levels left gaps too narrow, by 1.4 eV in CuCl and 0.5 in ZnO, probably partly because our basis is incomplete. The DFT code calculates the quasiparticle levels. Our own scripts extrapolate them in plane waves and k-points, interpolate the corrections onto the crystal's denser bands, and for heavy atoms may estimate spin–orbit coupling from its effect in r²SCAN."}, "notes": ["G₀W₀ from HSE06, by the DFT code, on the structure that r²SCAN relaxed in the DFT code, with the screening's full dependence on frequency and without spin–orbit coupling or phonons."], "values": {"band_gap_by_G₀W₀_from_HSE06_in_eV": 1.07, "least_direct_gap_by_G₀W₀_from_HSE06_in_eV": 1.07, "excess_of_the_least_direct_gap_over_the_band_gap_by_G₀W₀_from_HSE06_in_eV": 0}, "structure": {"cell": {"a": 10.032, "b": 4.246, "c": 10.874}, "sites": [["Ba", "4c", 0.247, 0.25, 0.3262], ["Zn", "4c", 0.048, 0.25, 0.6172], ["Zn", "4c", 0.099, 0.25, 0.0505], ["As", "4c", 0.3504, 0.25, 0.0399], ["As", "4c", 0.4788, 0.25, 0.6595]], "relaxed_in": "r²SCAN", "starting_structure": "a measured one from the Crystallography Open Database"}, "notes_on_the_results": {"notes": ["Band gap by G₀W₀: 1.07 eV, direct, at Γ.", "In HSE06, G₀W₀'s two edge states lie 0.78 eV apart. With bare exact exchange in place of HSE06's exchange and correlation they would lie 5.4 eV apart, so screening takes back 4.3 eV. The quasiparticles' weights Z are 0.78 at the top and 0.80 at the bottom.", "Convergence: 12 k-points, with the screening and the empty bands cut off at 100 eV, give an unconverged 0.85 eV. Extrapolating the mesh, from 6 and 12 points, changes that by +0.06 eV. Extrapolating the basis, by runs with harder PAW files and cutoffs of up to 260 eV on a coarser mesh, from r²SCAN, and by a remainder that is fitted to higher cutoffs in small cells, changes it by +0.16 eV. The numerical error is about ±0.07 eV, mostly from the basis.", "Spin–orbit coupling narrows r²SCAN's gap by 0.06 eV."], "on_the_method": {"caveats": ["The numerical error is about ±0.07 eV, mostly from the basis."], "uncertainty_of_the_calculation": {"band gap": "0.07 eV"}}}, "run_times": {"this_calculation": ["G₀W₀@HSE06 quasiparticle energies with their ground state, 2 runs (20 atoms, 1,180 bands, 100 eV screening cutoff): 54 s (6 k-points) and 2.4 min (12 k-points) on 16 vCPUs.", "G₀W₀@r²SCAN quasiparticle energies with their ground state, 2 runs (20 atoms, 2 k-points): 32 s (1,180 bands, 100 eV screening cutoff) and 55 s (1,292 bands, 105 eV screening cutoff) on 4 vCPUs (AMD EPYC).", "G₀W₀@r²SCAN quasiparticle energies with their ground state (20 atoms, 2 k-points, 2,389 bands, 165 eV screening cutoff): 53 s on 16 vCPUs (AMD EPYC).", "G₀W₀@r²SCAN quasiparticle energies with their ground state (20 atoms, 2 k-points, 4,570 bands, 260 eV screening cutoff): 1.9 min on 60 vCPUs (Intel Xeon).", "r²SCAN single point with band energies (20 atoms, 60 k-points, bands at 5 k-points): 27 s on 4 vCPUs (AMD EPYC).", "r²SCAN+SOC single point with band energies (20 atoms, 32 k-points, with a search for the band edges over many further k-points): 53 s on 16 vCPUs (AMD EPYC).", "Together these used 3.4 vCPU-hours."]}}